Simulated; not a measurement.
{"formula": "La4Ag2N", "space_group": "P2_1/m", "property": "orbital make-up of the electronic states", "method": {"name": "r²SCAN, with Löwdin's projections of the states", "program": "our DFT code", "known_error": "In our tests on 61 crystals, our DFT code and VASP agreed within 0.05 eV on a centre and 1 point on a share nine times in ten, but another choice of orbitals often changes a share by 10 to 60% of itself, and typically moves a centre by 0.1 eV, or by 0.3 for an early metal's d and 0.7 for a metal's p."}, "notes": ["Our DFT code projects the states on free atoms' orbitals, made orthogonal by Löwdin's method, and our own script averages over energy, so counts and shares are approximate.", "A shell's centre is the mean energy of the middle 80% of its filled states, over all its element's atoms, and its marks are the means around their 10% and 90% points. Its count includes its share of the bonds, so a formally empty shell has one too.", "What a shell has below the lowest energy that is counted, as in the 2s bands of N, O and F, is left out, so its count can be short.", "Energies are from the Fermi level, and states are counted down to −12 eV. A shell may have gaps between its marks, so its centre is a mean and needn't be a level. Weight in a distant band can pull a mark far out, and the centre too.", "Densities of states are of both spins, and are converged to about 5%, except beside narrow peaks and in dips. Those at the Fermi level are averaged over about 0.1 eV, so beside a steep edge they take in its tail.", "The rest of the states lies in shells that aren't named, such as most elements' outer s, or in no orbital, as between the atoms. Most metals' empty p shells aren't projected on, so their neighbours' counts and shares take in part of that weight.", "The d shell of La is wide enough to take in part of the neighbours' states, so its weight in the filled states and at the Fermi level can be too high.", "The f shell of La is empty in the free atom, so its count is mixed in from other states, and its weight in the filled states and at the Fermi level depends much on the projection."], "caution": "The crystal's structure or ground state is in some doubt; see the notes after the results.", "values": {"filled_shells": {"La 5d": {"electrons_per_atom": 2.0, "centre_eV": -1.69, "lower_mark_eV": -4.2, "upper_mark_eV": -0.2}, "La 4f": {"electrons_per_atom": 0.1, "centre_eV": -2.08, "lower_mark_eV": -4.3, "upper_mark_eV": -0.2}, "Ag 4d": {"electrons_per_atom": 9.7, "centre_eV": -5.17, "lower_mark_eV": -5.4, "upper_mark_eV": -5.0}, "N 2p": {"electrons_per_atom": 3.7, "centre_eV": -3.39, "lower_mark_eV": -3.7, "upper_mark_eV": -2.5}}, "states_at_the_fermi_level_per_eV_per_atom": 0.75, "mean_states_per_eV_per_atom_in_ranges_from_the_fermi_level": {"−1.5 to 0 eV": 0.66, "−0.3 to 0 eV": 0.9, "0 to 0.3 eV": 0.89, "0 to 1.5 eV": 1.18}, "shares_at_the_fermi_level_percent": {"La 5d": 69, "La 4f": 6, "Ag 4d": 2, "N 2p": 1, "the rest": 22}, "states_at_the_fermi_level_per_eV_per_atom_of_its_element": {"La 5d": 0.92, "La 4f": 0.079, "Ag 4d": 0.04, "N 2p": 0.076}}, "structure": {"cell": {"a": 7.309, "b": 7.349, "c": 8.234, "beta": 106.57}, "sites": [["La", "2e", 0.0847, 0.25, 0.3833], ["La", "2e", 0.0854, 0.25, 0.9109], ["La", "4f", 0.482, 0.0062, 0.2434], ["Ag", "2e", 0.7302, 0.25, 0.062], ["Ag", "2e", 0.7383, 0.25, 0.5548], ["N", "2e", 0.2587, 0.25, 0.1911]], "relaxed_in": "r²SCAN", "starting_structure": "a calculated one from the Alexandria database"}, "ground_state": {"method": "r²SCAN", "program": "our DFT code", "energy_above_hull_meV_per_atom": 71, "magnetic_order": "ferromagnetic", "kind_of_order_is_decided_in_this_method": false}, "notes_on_the_results": {"notes": ["Within 1.5 eV of the Fermi level the density of states, per eV and atom and averaged over about 0.1 eV, is highest (1.63) at +1.00 eV. Within 1.5 eV of the Fermi level it is lowest (0.13) at the lower end of that range.", "The remaining notes are on the crystal's structure and ground state.", "Another structure of this formula, one from Alexandria in space group C2/m, lies 58 meV per atom below the crystal.", "The magnetic order is undecided, since a rougher run with opposed spins, which are slight within the atomic spheres, ended near or below parallel spins and wasn't followed up. DFT often gives a metal weak moments that the real one lacks, so this one's may not be real."]}, "run_times": {"this_property": ["Our DFT code, r²SCAN single point with density of states, 2 runs (14 atoms, 810-point k-mesh for the density of states, spin-polarised): 2.1 min (5×5×5 k-mesh) and 3.9 min (448 k-points) on 16 vCPUs (AMD EPYC)."]}}